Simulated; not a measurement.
{"formula": "Y2Ni2Si", "space_group": "Immm", "property": "relaxed structure and formation energy", "method": {"name": "r²SCAN", "program": "dft", "known_error": "On alloys and other crystals with few anions or none in our tests, it missed measured formation enthalpies by 0.05 eV per atom and volumes by 1.5% on average. Its competing phases and elements may have used any of our builds. Put on one zero, their energies agreed within 0.13 meV per atom in nine of ten, but about one magnetic run in fifty ended in another state."}, "notes": ["A learned potential took the relaxation's first steps, and DFT finished it. No distortion of lower symmetry was looked for, except any that an order of spins or orbitals brings, so the crystal may be unstable against one.", "The hull is built from a list of measured and predicted phases of these elements, in the same method. Most of those were relaxed by a learned potential and then loosely by DFT, which in a few left the potential's cell as it was.", "In our tests the cohesive energies of 22 transition metals missed by 0.4 eV per atom on average, and a compound carries its elements' errors in proportion.", "The states at the Fermi level are averaged over about 0.1 eV.", "The formation energy is relative to hcp Y (ferromagnetic in r²SCAN, unlike the real metal; the moments lower that metal by about 40 meV per Y atom), ferromagnetic fcc Ni and diamond Si.", "Our list of phases has no other structure of this formula, so none was compared."], "values": {"formation_energy_eV_per_atom": -0.644, "energy_above_hull_meV_per_atom": 9, "cohesive_energy_eV_per_atom": 5.09, "band_gap_eV": 0.0, "states_at_fermi_level_per_eV_per_atom": 0.69, "unenhanced_sommerfeld_coefficient_mJ_per_K2_per_mol_of_atoms": 1.63, "density_g_per_cm3": 6.04, "volume_Å3_per_atom": 17.77, "magnetic_order": "none", "dimensions_of_bonding": 3, "is_polar": false, "nearest_neighbours_Å": {"Ni–Si": 2.39, "Y–Ni": 2.91}, "neighbours": {"Y": "6 Ni at 2.91 Å, 4 Si (2 at 3.08 and 2 at 3.29 Å) and 5 Y (1 at 3.30 and 4 at 3.42 Å)", "Ni": "2 Si at 2.39 Å, 2 Ni at 2.59 and 2.61 Å and 6 Y at 2.91 Å", "Si": "4 Ni at 2.39 Å and 8 Y (4 at 3.08 and 4 at 3.29 Å) [icosahedron]"}, "lowest_mixture_of_other_formulas": [{"formula": "YNiSi", "space_group": "I4_1md", "share_of_atoms": 0.6, "formation_energy_eV_per_atom": -0.839, "structure_is_by_analogy": true}, {"formula": "YNi", "space_group": "Pnma", "share_of_atoms": 0.4, "formation_energy_eV_per_atom": -0.374, "structure_is_from": "the Materials Project"}], "energy_above_that_mixture_meV_per_atom": 9}, "structure": {"cell": {"a": 4.015, "b": 5.202, "c": 8.509}, "sites": [["Y", "4i", 0, 0, 0.306], ["Ni", "4g", 0, 0.2494, 0], ["Si", "2b", 0, 0.5, 0.5]], "relaxed_in": "r²SCAN", "before_relaxation": {"source": "a guess, made by putting other elements into another crystal's structure, and relaxing or resizing it with learned potentials", "space_group": "Immm", "cell": {"a": 4.036, "b": 5.187, "c": 8.556}, "sites": [["Y", "4i", 0, 0, 0.3069], ["Ni", "4g", 0, 0.2518, 0], ["Si", "2b", 0, 0.5, 0.5]]}}, "notes_on_the_results": {"notes": ["The relaxed crystal is itself among the listed phases, one built by analogy with a form of Y₂Ni₂Sn.", "No lower state came from starting with parallel or opposed spins."]}, "run_times": {"relaxation_and_ground_state": ["The learned potential PET-OMat, first guess at the structure, which DFT may not use (5 atoms): 11 s on 4 vCPUs (AMD EPYC).", "r²SCAN single point, 9 runs: from 6 s (5 atoms, 432 k-points, light settings) to 24 s (10 atoms, 216 k-points, spin-polarised, light settings) on 4 vCPUs (AMD EPYC), summing to 2.0 min.", "r²SCAN single point, 2 runs (10 atoms, 216 k-points, spin-polarised, light settings): 11 s each on 16 vCPUs (AMD EPYC).", "r²SCAN relaxation (5 atoms, 480 k-points, 5 steps): 14 s on 4 vCPUs (AMD EPYC).", "r²SCAN single point with band energies (5 atoms, 576 k-points, bands at 369 k-points): 15 s on 4 vCPUs (AMD EPYC).", "Together these used 17 vCPU-minutes."]}}